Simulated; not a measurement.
{"formula": "Ag3V4S8", "space_group": "Cm", "property": "electric field gradients and quadrupole couplings", "method": {"name": "r²SCAN", "program": "dft", "known_error": "In our tests on 74 crystals, none a known magnet or with a U, 83 quadrupole couplings lay typically 10% from the measured ones, but small ones can be far off, and in four salts with nearly degenerate d orbitals Fe's Mössbauer splittings were mostly 1.6 to 3 times too large."}, "notes": ["The gradients are for atoms at rest. Vzz is the tensor's principal value of largest size. A coupling is the size of eQVzz/h, for the isotope's tabulated quadrupole moment Q (Stone, IAEA, INDC(NDS)-0833, 2021). A site's number counts its element's sites in the structure's order.", "The gradients are those of the magnetic state, whose order, uneven filling of the orbitals or slight distortion can give a site a gradient or an asymmetry that the structure's symmetry forbids. Where it makes a site's atoms differ, the largest is given. An NQR line leaves out the hyperfine field of that order, which would split it.", "The remaining notes are on the crystal's structure and ground state.", "r²SCAN can choose the wrong magnetic order, or give one to a crystal that really has none."], "caution": "Some of these results are doubtful; see the notes after them.", "values": {"sites": {"Ag1": {"Vzz_1e21_V_per_m2": -10.2, "asymmetry": 0.56}, "Ag2": {"Vzz_1e21_V_per_m2": -10.4, "asymmetry": 0.24}, "V1": {"Vzz_1e21_V_per_m2": 4.4, "asymmetry": 0.33, "Vzz_axis": "towards a neighbouring S", "isotope": "51V", "quadrupole_coupling_size_MHz": 5.53, "highest_NQR_line_MHz": 1.17}, "V2": {"Vzz_1e21_V_per_m2": 3.93, "asymmetry": 0.06, "Vzz_axis": "towards a neighbouring S", "isotope": "51V", "quadrupole_coupling_size_MHz": 4.94, "highest_NQR_line_MHz": 1.06}, "V3": {"Vzz_1e21_V_per_m2": 2.62, "asymmetry": 0.73, "Vzz_axis": "at 53° to its shortest bond (to S)", "isotope": "51V", "quadrupole_coupling_size_MHz": 3.3, "highest_NQR_line_MHz": 0.667}, "S1": {"Vzz_1e21_V_per_m2": 2.95, "asymmetry": 0.26, "isotope": "33S", "quadrupole_coupling_size_MHz": 4.95, "highest_NQR_line_MHz": 2.5}, "S2": {"Vzz_1e21_V_per_m2": 2.27, "asymmetry": 0.91, "isotope": "33S", "quadrupole_coupling_size_MHz": 3.82, "highest_NQR_line_MHz": 2.15}, "S3": {"Vzz_1e21_V_per_m2": 2.98, "asymmetry": 0.64, "isotope": "33S", "quadrupole_coupling_size_MHz": 5.0, "highest_NQR_line_MHz": 2.66}, "S4": {"Vzz_1e21_V_per_m2": -2.97, "asymmetry": 0.35, "isotope": "33S", "quadrupole_coupling_size_MHz": 4.99, "highest_NQR_line_MHz": 2.55}, "S5": {"Vzz_1e21_V_per_m2": 2.34, "asymmetry": 0.92, "isotope": "33S", "quadrupole_coupling_size_MHz": 3.94, "highest_NQR_line_MHz": 2.23}, "S6": {"Vzz_1e21_V_per_m2": 3.21, "asymmetry": 0.42, "isotope": "33S", "quadrupole_coupling_size_MHz": 5.39, "highest_NQR_line_MHz": 2.78}}}, "structure": {"cell": {"a": 11.871, "b": 6.94, "c": 7.909, "beta": 120.76}, "sites": [["Ag", "2a", 0, 0, 0], ["Ag", "4b", 0.2125, 0.2307, 0.0094], ["V", "2a", 0.2992, 0, 0.5515], ["V", "2a", 0.798, 0, 0.5414], ["V", "4b", 0.0783, 0.2737, 0.5422], ["S", "2a", 0.0446, 0, 0.7174], ["S", "2a", 0.0749, 0, 0.3453], ["S", "2a", 0.5464, 0, 0.745], ["S", "2a", 0.5745, 0, 0.318], ["S", "4b", 0.307, 0.2524, 0.7645], ["S", "4b", 0.3367, 0.245, 0.366]], "relaxed_in": "r²SCAN", "starting_structure": "a guess, made by putting other elements into another crystal's structure, and relaxing or resizing it with learned potentials"}, "ground_state": {"method": "r²SCAN", "program": "dft", "energy_above_hull_meV_per_atom": 7, "magnetic_order": "antiferromagnetic", "kind_of_order_is_decided_in_this_method": false}, "notes_on_the_results": {"notes": ["By Löwdin's projections, V1's d orbitals hold 3.66 electrons, and dxy + dx²−y² − (dxz + dyz)/2 − dz² is +0.30, with z along the axis of Vzz; V2's d orbitals hold 3.70 electrons, and dxy + dx²−y² − (dxz + dyz)/2 − dz² is +0.26, with z along the axis of Vzz; V3's d orbitals hold 3.70 electrons, and dxy + dx²−y² − (dxz + dyz)/2 − dz² is +0.15, with z along the axis of Vzz. These counts move charge from anions to cations, so they compare only between sites with like neighbours, and to about 0.03 electron. A positive imbalance makes Vzz more positive, but uneven p orbitals, which aren't counted, often outweigh it.", "Where the asymmetry is near 1, Vzz's sign and axis say little.", "The remaining notes are on the crystal's structure and ground state.", "The magnetic order is undecided, since a last start reached a state below the one that is given, and no other orders were tried there.", "Relaxed from the opposed order's symmetrised structure and larger moments, the crystal reaches a state with parallel spins that lies 1.5 meV per V below the state that is given, with a gap of about 0.3 eV.", "Without a U, the gap in r²SCAN of a compound with moments on an open d shell can be several times too narrow."]}, "run_times": {"this_property": ["r²SCAN single point with electric field gradients (30 atoms, 72 k-points, spin-polarised): 1.9 min on 16 vCPUs (Intel Xeon).", "r²SCAN single point (30 atoms, 72 k-points, spin-polarised): 2.9 min on 16 vCPUs (Intel Xeon).", "Together these used 78 vCPU-minutes."]}}